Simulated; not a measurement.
{"formula": "Ba2Ni2CuN2", "space_group": "Cmce", "property": "orbital make-up of the electronic states", "method": {"name": "r²SCAN, with Löwdin's projections of the states", "program": "our DFT code", "known_error": "In our tests on 61 crystals, our DFT code and VASP agreed within 0.05 eV on a centre and 1 point on a share nine times in ten, but another choice of orbitals often changes a share by 10 to 60% of itself, and typically moves a centre by 0.1 eV, or by 0.3 for an early metal's d and 0.7 for a metal's p."}, "notes": ["Our DFT code projects the states on free atoms' orbitals, made orthogonal by Löwdin's method, and our own script averages over energy, so counts and shares are approximate.", "A shell's centre is the mean energy of the middle 80% of its filled states, over all its element's atoms, and its marks are the means around their 10% and 90% points. Its count includes its share of the bonds, so a formally empty shell has one too.", "What a shell has below the lowest energy that is counted, as in the 2s bands of N, O and F, is left out, so its count can be short.", "Energies are from the Fermi level, and states are counted down to −12 eV, or −17 for Ba 5p. A shell may have gaps between its marks, so its centre is a mean and needn't be a level. Weight in a distant band can pull a mark far out, and the centre too.", "Densities of states are of both spins, and are converged to about 5%, except beside narrow peaks and in dips. Those at the Fermi level are averaged over about 0.1 eV, so beside a steep edge they take in its tail.", "The rest of the states lies in shells that aren't named, such as most elements' outer s, or in no orbital, as between the atoms. Most metals' empty p shells aren't projected on, so their neighbours' counts and shares take in part of that weight.", "The empty d shell of Ba is projected on for the shares, and not for the counts.", "The d shell of Ba is wide enough to take in part of the neighbours' states, so its weight at the Fermi level can be too high.", "These states are calculated without spin–orbit coupling, which would split Ba 5p."], "caution": "The crystal's structure or ground state is in some doubt; see the notes after the results.", "structure": {"cell": {"a": 7.117, "b": 10.324, "c": 7.498}, "sites": [["Ba", "8f", 0, 0.1669, 0.411], ["Ni", "8e", 0.25, 0.4215, 0.25], ["Cu", "4a", 0, 0, 0], ["N", "8f", 0, 0.0746, 0.768]], "relaxed_in": "r²SCAN", "starting_structure": "a calculated one, made by putting other elements into a structure from the Materials Project or the Crystallography Open Database and relaxing it with the learned potential PET-OMat"}, "values": {"filled_shells": {"Ba 5p": {"electrons_per_atom": 6.0, "centre_eV": -13.89, "lower_mark_eV": -14.6, "upper_mark_eV": -13.4}, "Ni 3d": {"electrons_per_atom": 8.7, "centre_eV": -2.13, "lower_mark_eV": -4.5, "upper_mark_eV": -1.0}, "Cu 3d": {"electrons_per_atom": 9.6, "centre_eV": -3.31, "lower_mark_eV": -4.9, "upper_mark_eV": -2.2}, "N 2p": {"electrons_per_atom": 4.5, "centre_eV": -4.56, "lower_mark_eV": -6.6, "upper_mark_eV": -1.3}}, "states_at_the_fermi_level_per_eV_per_atom": 0.3, "mean_states_per_eV_per_atom_in_ranges_from_the_fermi_level": {"−1.5 to 0 eV": 0.5, "−0.3 to 0 eV": 0.4, "0 to 0.3 eV": 0.31, "0 to 1.5 eV": 0.5}, "shares_at_the_fermi_level_percent": {"Ni 3d": 44, "Ba 5d": 25, "N 2p": 20, "Cu 3d": 3, "the rest": 9}, "states_at_the_fermi_level_per_eV_per_atom_of_its_element": {"Ba 5d": 0.27, "Ni 3d": 0.46, "Cu 3d": 0.064, "N 2p": 0.21}}, "ground_state": {"method": "r²SCAN", "program": "our DFT code", "energy_above_hull_meV_per_atom": 53, "magnetic_order": "antiferromagnetic"}, "notes_on_the_results": {"notes": ["Within 1.5 eV of the Fermi level the density of states, per eV and atom and averaged over about 0.1 eV, is highest (1.72) at the lower end of that range. Within 1.5 eV of the Fermi level it is lowest (0.30) at +0.10 eV.", "The remaining notes are on the crystal's structure and ground state.", "DFT often gives a metal weak moments that the real one lacks, so this one's may not be real.", "Without a U, r²SCAN may turn an insulating nitride with moments into a metal: in our tests HSE06 opened a gap of over 0.3 eV in 12 of 40 such metals."]}, "run_times": {"this_property": ["Our DFT code, r²SCAN single point with density of states, 4 runs (28 atoms, 567-point k-mesh for the density of states, spin-polarised): from 2.4 min (100 k-points) to 5.6 min (336 k-points) on 16 vCPUs (AMD EPYC), summing to 14 min.", "Of these, the runs added for the analysis of the shells (methods run: r²SCAN) used 2.2 vCPU-hours.", "Of these, the runs added for the analysis of the Fermi level (methods run: r²SCAN) used 97 vCPU-minutes.", "A calculation may also rest on runs that weren't added for it."]}}